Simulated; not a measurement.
{"formula": "Pt0.857Po0.143S2", "space_group": "P-3m1", "property": "random alloy", "of": {"alloy": "Pt1-xPoxS2", "x": 0.143}, "method": {"name": "r²SCAN+rVV10 on a special quasirandom cell of 105 atoms, at 0 K and without the entropy of mixing; the gap is HSE06's without spin–orbit coupling, self-consistent on one k-point, plus what a dense mesh adds in the end members, and with degenerate band edges averaged", "program": "The DFT code, and icet 4.0 for the arrangement", "known_error": "In our tests on nine compounds of Pd, Pt or Ir without moments, none an oxide, fluoride or chloride, HSE06 missed the measured gap by 0.3 eV on average, either way."}, "notes": ["In our tests two codes' mixing energies differed by up to 1.3 meV per atom, which here would be 0.03 eV in the interaction parameter.", "The distances are means over each shared site's 6 nearest atoms.", "Nearly all the compounds of Po from which the hull is built are copies of like elements' compounds, so a missing competing phase is likelier than usual.", "Polonium has no stable isotope, so this crystal is radioactive.", "Coordinates of k are in the reciprocal axes of the conventional cell."], "caution": "Some of these results are doubtful; see the notes after them.", "values": {"band_gap_eV": 1.26, "band_gap_with_spin_orbit_eV": null, "gap_type": null, "bowing_at_this_x_eV": null, "end_members_gaps_in_this_structure_eV": {"PtS2": 1.23, "PoS2": 1.08}, "mixing_energy_meV_per_atom": 38.5, "interaction_parameter_eV_per_shared_site": 0.944, "formation_energy_eV_per_atom": -0.352, "density_g_per_cm3": 7.22, "volume_Å3_per_atom": 20.04, "volume_above_vegards_law_percent": 1.9, "mean_nearest_neighbour_distances_Å": {"Pt–S": 2.4, "Po–S": 2.69}}, "structure": {"cell": {"a": 3.585, "c": 5.4}, "sites": [[{"Pt": 0.857, "Po": 0.143}, "1a", 0, 0, 0], ["S", "2d", "1/3", "2/3", 0.2384]], "relaxed_in": "r²SCAN+rVV10", "starting_structure": "one between the relaxed PtS2 and PoS2, both begun in the structure of PtS2, which is a measured one from the Crystallography Open Database"}, "ground_state": {"method": "r²SCAN+rVV10", "program": "dft", "energy_above_hull_meV_per_atom": 39}, "notes_on_the_results": {"notes": ["Those differ slightly, which adds to the error of any difference between the runs, and can by itself fail a check.", "The valence top has only 1% of its weight at Γ, unlike an end member's, so the gap counts as neither direct nor indirect. It may be narrower in a larger cell.", "The gap with spin–orbit coupling has no value, since the coupling may have inverted r²SCAN+rVV10's bands, whose gap is 0.66 eV without it. Taken as it stands, the coupling's change of 0.00 eV would give 1.26 eV.", "The bowing has no value, since a band edge is unlike the end members'. Taken as they stand, the gaps would give 3.15 eV.", "That figure is of the gap from Γ to near k = (0, 0.28, 0.29), which is 1.23 eV in PtS2 and 4.17 in PoS2.", "The structure is the supercell's average, in PtS2's symmetry, and the atoms lie up to 0.42 Å from its sites. A learned potential took the relaxation's first steps, and DFT finished it.", "The formation energy is relative to fcc Pt, simple cubic Po and orthorhombic S₈."]}, "run_times": {"this_property": ["r²SCAN+rVV10 single point, 3 runs (3 atoms): from 4 s (240 k-points) to 6 s (240 k-points, spin-polarised) on 4 vCPUs (AMD EPYC), summing to 15 s.", "r²SCAN+rVV10 relaxation, 3 runs (3 atoms): from 4 s (240 k-points, 7 steps) to 11 s (864 k-points, 6 steps) on 4 vCPUs (AMD EPYC), summing to 21 s.", "r²SCAN+rVV10 single point with band energies, 3 runs (3 atoms, 450 k-points): from 3 s (bands at 31 k-points) to 6 s (bands at 232 k-points) on 4 vCPUs (AMD EPYC), summing to 14 s.", "r²SCAN+rVV10+SOC single point with band energies (3 atoms, 240 k-points, bands at 12 k-points): 5 s on 4 vCPUs (AMD EPYC).", "The learned potential PET-MAD, first guess at the structure, which DFT may not use (3 atoms): 14 s on 4 vCPUs (AMD EPYC).", "r²SCAN+rVV10 single point, 3 runs (3 atoms): from 8 s (280 k-points) to 12 s (144 k-points, spin-polarised) on 4 vCPUs (AMD EPYC), summing to 29 s.", "r²SCAN+rVV10 relaxation, 4 runs (3 atoms): from 10 s (576 k-points, 2 steps) to 66 s (288 k-points, 17 steps) on 4 vCPUs (AMD EPYC), summing to 2.3 min.", "r²SCAN+rVV10 relaxation (105 atoms, 2×2×2 k-mesh, 7 steps): 23 min on 16 vCPUs (AMD EPYC).", "r²SCAN+rVV10 single point with band energies, 3 runs (3 atoms): from 6 s (384 k-points, bands at 24 k-points) to 8 s (384 k-points, bands at 191 k-points) on 4 vCPUs (AMD EPYC), summing to 20 s.", "r²SCAN+rVV10 single point with band energies (105 atoms, 1 k-point, bands at 13 k-points): 8.7 min on 16 vCPUs (AMD EPYC).", "The learned potential PET-MAD, relaxations of the shaken end members, with the choice of their supercell (105 atoms): 78 s on 4 vCPUs (AMD EPYC).", "HSE06 single point with band energies, 4 runs (3 atoms, bands at 8 k-points): from 10 s to 19 s (both of those: 35 k-points) on 16 vCPUs (AMD EPYC), summing to 61 s.", "icet and the learned potential PET-MAD, search for a special quasirandom structure, and its relaxation to start DFT from (105 atoms): 1.9 min on 4 vCPUs (AMD EPYC).", "r²SCAN+rVV10 single point (3 atoms, 280 k-points): 8 s on 4 vCPUs (AMD EPYC).", "r²SCAN+rVV10 single point with band energies (3 atoms, 35 k-points, bands at 8 k-points): 5 s on 4 vCPUs (AMD EPYC).", "r²SCAN+rVV10+SOC single point with band energies (3 atoms, 35 k-points, bands at 8 k-points): 8 s on 4 vCPUs (AMD EPYC).", "r²SCAN+rVV10+SOC single point with band energies (3 atoms, 35 k-points, bands at 8 k-points): 18 s on 4 vCPUs (AMD EPYC).", "r²SCAN+rVV10+SOC single point with band energies (105 atoms, 1 k-point, bands at 2 k-points): 74 min on 16 vCPUs (AMD EPYC).", "HSE06 single point with unfolded bands (105 atoms, 1 k-point, bands at 4 k-points): 40 min on 32 vCPUs (AMD EPYC).", "Together these used 51 vCPU-hours.", "Of these, the runs added for a random alloy's supercell (methods run: r²SCAN+rVV10, a learned potential, HSE06, r²SCAN+rVV10+SOC) used 51 vCPU-hours.", "A calculation may also rest on runs that weren't added for it.", "Its runs, timed or not, include those on its pure end members."]}}